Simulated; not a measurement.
{"formula": "ErBiW2O9", "space_group": "Pnma", "property": "relaxed structure and ground state", "method": {"name": "SCAN", "program": "VASP 6.6.1", "in_general": "The crystal is relaxed with density functional theory in VASP, a plane-wave PAW code, using SCAN, a meta-GGA functional, with spin. DFT starts from a learned potential's guess (PET-MAD or PET-OMat) where that lies near the starting structure, and from the starting structure too where the guess goes far. A few collinear magnetic orders are tried wherever a moment survives, and the relaxation keeps the starting symmetry unless such an order lowers it. All this is at 0 K, for perfectly ordered crystals, without zero-point energy, spin–orbit coupling, a Hubbard U or long-range dispersion forces. VASP gives the energies, forces and stresses, and our own optimiser moves the atoms and the cell, with the stress corrected for the finite cutoff.", "caveats": ["Holding 4f in the core can leave false steps in formation energy against La and Lu, which keep it in the valence. We haven't measured them in SCAN. A frozen 4f shell overstates the lanthanides' contraction. In our r²SCAN tests against measured cells, insulators' volumes were typically 2% too large with Pr or Nd and 1 to 2% too small with Dy to Tm, against 0.5% too large with Y, La or Lu.", "Spin–orbit coupling, which is left out, may narrow this gap. In our tests on 266 insulators with bismuth, pooled over methods from PBE and r²SCAN to hybrids and G₀W₀, it took 0.45 eV off the gap in the median, and up to 1.7.", "Our PAW files hold the 4f electrons of Er in the core, as those of a trivalent ion, so its 4f moments and levels are left out unless a method treats that shell by name."]}, "notes": ["Er is calculated as trivalent, with its 4f electrons held in the core, so their moment and levels are left out.", "Holding 4f in the core can leave false steps in formation energy against La and Lu, which keep it in the valence. We haven't measured them in SCAN. A frozen 4f shell overstates the lanthanides' contraction. In our r²SCAN tests against measured cells, insulators' volumes were typically 2% too large with Pr or Nd and 1 to 2% too small with Dy to Tm, against 0.5% too large with Y, La or Lu."], "values": {"volume_Å3_per_atom": 13.46, "density_g_per_cm3": 8.42, "formation_energy_eV_per_atom": -2.469, "band_gap_eV": 3.39, "least_direct_gap_eV": 3.58, "magnetic_order_without_4f_moments": "none"}, "structure": {"cell": {"a": 31.71, "b": 5.603, "c": 3.94}, "sites": [["Er", "4c", 0.1678, 0.25, 0.2379], ["Bi", "4c", 0.0282, 0.25, 0.7909], ["W", "4c", 0.2936, 0.25, 0.298], ["W", "4c", 0.4198, 0.25, 0.7954], ["O", "4c", 0.2384, 0.25, 0.2259], ["O", "4c", 0.2972, 0.25, 0.7471], ["O", "4c", 0.4259, 0.25, 0.2461], ["O", "8d", 0.0293, 0.521, 0.2389], ["O", "8d", 0.1142, 0.5008, 0.2383], ["O", "8d", 0.1788, 0.0281, 0.732]], "relaxed_in": "SCAN", "starting_structure": "a calculated one from the Materials Project", "before_relaxation": {"space_group": "Pnma", "cell": {"a": 32.713, "b": 5.749, "c": 3.916}, "sites": [["Er", "4c", 0.1672, 0.25, 0.2399], ["Bi", "4c", 0.0267, 0.25, 0.7732], ["W", "4c", 0.2934, 0.25, 0.2684], ["W", "4c", 0.42, 0.25, 0.7629], ["O", "4c", 0.2382, 0.25, 0.2359], ["O", "4c", 0.2977, 0.25, 0.7479], ["O", "4c", 0.4267, 0.25, 0.2486], ["O", "8d", 0.0294, 0.5198, 0.2442], ["O", "8d", 0.1143, 0.5002, 0.2429], ["O", "8d", 0.1787, 0.0309, 0.7379]]}}, "notes_on_the_results": {"notes": ["Relaxed ErBiW₂O₉: space group Pnma, 52 atoms in the primitive cell, 13.46 Å³ per atom, 8.42 g/cm³", "Neighbours: Er has 7 O at 2.21 to 2.37 Å [2 more O at 3.01 Å]. Bi has 6 O (2 at 2.23, 2 at 2.33 and 2 at 2.65 Å) [2 more O at 3.16 Å]. W1 has 5 O (2 at 1.77, 2 at 1.81 and 1 at 2.17 Å) [WO₅ trigonal bipyramid]. W2 has 6 O (3 at 1.78 to 1.79 and 3 at 2.07 to 2.17 Å) [WO₆ octahedron, uneven bonds, angles 76 to 103°]. O1 and O5 have 1 W at 1.77 to 1.78 Å and 1 Er at 2.21 to 2.24 Å. O2 and O3 have 2 W (1 at 1.77 to 1.79 and 1 at 2.17 Å) (169 to 173° apart). O4 has 1 W at 2.07 Å and 3 Bi (1 at 2.23, 1 at 2.33 and 1 at 2.65 Å). O6 has 1 W at 1.81 Å and 2 Er at 2.34 and 2.37 Å. The shortest Bi–W distance is 3.45 Å, Er–W 3.51 Å, Bi–Bi 3.71 Å, Er–Er 3.94 Å and W–W 3.94 Å.", "Formation energy: −2.469 eV per atom, from hcp Er (space group P6_3/mmc, with weak ferromagnetic 5d moments in SCAN), rhombohedral Bi (space group R-3m), bcc W (space group Im-3m) and O₂ molecules.", "Magnetism: no moments survive from a start with parallel spins. Er's 4f moment is left out, since its 4f electrons are held in the core.", "Band gap (SCAN): 3.39 eV, indirect, from a point near k = (0, 0.43, 0.5) to Γ. The least direct gap is 3.58 eV, at a point near k = (0, 0, 0.42). Spin–orbit coupling, which is left out, may narrow this gap. In our tests on 266 insulators with bismuth, pooled over methods from PBE and r²SCAN to hybrids and G₀W₀, it took 0.45 eV off the gap in the median, and up to 1.7. Here k is in the reciprocal axes of the conventional cell."]}, "run_times": {"this_calculation": ["The learned potential PET-OMat, first guess at the structure, which DFT may not use (52 atoms): 13 s on 4 vCPUs (AMD EPYC).", "VASP, SCAN single point, 2 runs (52 atoms): 31 min (36 k-points) and 2.5 h (18 k-points, spin-polarised, light settings) on 16 vCPUs (AMD EPYC).", "The learned potential PET-OMat, finite-difference Hessian to precondition DFT's relaxation (52 atoms): 18 s on 4 vCPUs (AMD EPYC).", "VASP, SCAN relaxation (52 atoms, 18 k-points, 16 steps): 4.5 h on 16 vCPUs (AMD EPYC).", "VASP, SCAN single point with band energies (52 atoms, 20 k-points, bands at 130 k-points): 3.9 h on 16 vCPUs (AMD EPYC).", "Together these used 183 vCPU-hours."]}}